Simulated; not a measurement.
{"formula": "BaCaNi4Si2", "space_group": "P-6m2", "property": "orbital make-up of the electronic states", "method": {"name": "r²SCAN, with Löwdin's projections of the states", "program": "our DFT code", "known_error": "In our tests on 61 crystals, our DFT code and VASP agreed within 0.05 eV on a centre and 1 point on a share nine times in ten, but another choice of orbitals often changes a share by 10 to 60% of itself, and typically moves a centre by 0.1 eV, or by 0.3 for an early metal's d and 0.7 for a metal's p."}, "notes": ["Our DFT code projects the states on free atoms' orbitals, made orthogonal by Löwdin's method, and our own script averages over energy, so counts and shares are approximate.", "A shell's centre is the mean energy of the middle 80% of its filled states, over all its element's atoms, and its marks are the means around their 10% and 90% points. Its count includes its share of the bonds, so a formally empty shell has one too.", "Energies are from the Fermi level, and states are counted down to −12 eV, or −17 for Ba 5p and Si 3p. A shell may have gaps between its marks, so its centre is a mean and needn't be a level. Weight in a distant band can pull a mark far out, and the centre too.", "Densities of states are of both spins, and are converged to about 5%, except beside narrow peaks and in dips. Those at the Fermi level are averaged over about 0.1 eV, so beside a steep edge they take in its tail.", "The rest of the states lies in shells that aren't named, such as most elements' outer s, or in no orbital, as between the atoms. Most metals' empty p shells aren't projected on, so their neighbours' counts and shares take in part of that weight.", "The empty d shells of Ba and Ca are projected on for the shares, and not for the counts.", "The d shells of Ba and Ca are wide enough to take in part of the neighbours' states, so their weight at the Fermi level can be too high.", "These states are calculated without spin–orbit coupling, which would split Ba 5p."], "structure": {"cell": {"a": 3.993, "c": 10.554}, "sites": [["Ba", "1a", 0, 0, 0], ["Ca", "1d", "1/3", "2/3", 0.5], ["Ni", "2g", 0, 0, 0.3008], ["Ni", "2h", "1/3", "2/3", 0.2326], ["Si", "2i", "2/3", "1/3", 0.268]], "relaxed_in": "r²SCAN", "starting_structure": "a calculated one from the Open Quantum Materials Database"}, "values": {"filled_shells": {"Ba 5p": {"electrons_per_atom": 6.0, "centre_eV": -13.91, "lower_mark_eV": -14.4, "upper_mark_eV": -13.4}, "Ni 3d": {"electrons_per_atom": 9.0, "centre_eV": -1.97, "lower_mark_eV": -3.6, "upper_mark_eV": -0.9}, "Si 3p": {"electrons_per_atom": 3.5, "centre_eV": -3.45, "lower_mark_eV": -5.5, "upper_mark_eV": -0.7}}, "states_at_the_fermi_level_per_eV_per_atom": 0.65, "mean_states_per_eV_per_atom_in_ranges_from_the_fermi_level": {"−1.5 to 0 eV": 1.31, "−0.3 to 0 eV": 0.67, "0 to 0.3 eV": 0.58, "0 to 1.5 eV": 0.55}, "shares_at_the_fermi_level_percent": {"Ni 3d": 48, "Si 3p": 18, "Ba 5d": 12, "Ca 3d": 5, "the rest": 16}, "states_at_the_fermi_level_per_eV_per_atom_of_its_element": {"Ba 5d": 0.63, "Ca 3d": 0.27, "Ni 3d": 0.62, "Si 3p": 0.48}}, "ground_state": {"method": "r²SCAN", "program": "our DFT code", "energy_above_hull_meV_per_atom": 19, "magnetic_order": "none"}, "notes_on_the_results": {"notes": ["Within 1.5 eV of the Fermi level the density of states, per eV and atom and averaged over about 0.1 eV, is highest (2.96) at −1.10 eV. It stays above half of that from −1.53 to −0.88 eV, which reaches beyond those 1.5 eV. Within 1.5 eV of the Fermi level it is lowest (0.42) at +0.50 eV."]}, "run_times": {"this_property": ["Our DFT code, r²SCAN single point with density of states, 2 runs (8 atoms, 400 k-points, 2,527-point k-mesh for the density of states): 73 s each on 4 vCPUs (AMD EPYC).", "Of these, the runs added for the analysis of the shells (methods run: r²SCAN) used 4.9 vCPU-minutes.", "Of these, the runs added for the analysis of the Fermi level (methods run: r²SCAN) used 4.9 vCPU-minutes.", "A calculation may also rest on runs that weren't added for it."]}}